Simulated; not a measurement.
{"formula": "C17H13ClCuN4O4", "space_group": "P-1", "property": "magnetic ground state among collinear orders", "method": {"name": "r²SCAN+rVV10", "program": "dft", "known_error": "On insulators without a U in our tests, it told rightly whether a magnet has a net moment or is an antiferromagnet in 124 of 135, missed measured ordered moments by 0.4 μB on average, and gave an order to 9 of 22 that really have none. Its competing phases and elements may have used any of our builds. Put on one zero, their energies agreed within 0.13 meV per atom in nine of ten, but about one magnetic run in fifty ended in another state."}, "notes": ["The moments are spins alone, and a site's is that within a sphere whose radius is about 0.4 of its atom's shortest bond.", "A label such as O1 counts that element's sites, in the structure's order.", "Without a U, the gap in r²SCAN+rVV10 of a compound with moments on an open d shell can be several times too narrow."], "caution": "Some of these results are doubtful; see the notes after them.", "values": {"magnetic_order": "ferromagnetic", "kind_of_order_is_decided_in_this_method": false, "net_moment_μB_per_formula_unit": 1.0, "magnetisation_T": 0.029, "site_moments_μB": {"Cu": 0.65, "O1": 0.06, "O2": 0.06, "N1": 0.06, "N3": 0.05}}, "structure": {"cell": {"a": 8.789, "b": 8.982, "c": 10.923, "alpha": 103.15, "beta": 104.21, "gamma": 97.13}, "sites": [["Cu", "2i", 0.2351, 0.0765, 0.2743], ["C", "2i", 0.0248, 0.1512, 0.132], ["C", "2i", 0.0811, 0.6434, 0.3234], ["C", "2i", 0.0956, 0.7871, 0.2987], ["C", "2i", 0.11, 0.651, 0.9569], ["C", "2i", 0.1178, 0.8013, 0.9412], ["C", "2i", 0.2112, 0.7679, 0.6536], ["C", "2i", 0.2191, 0.5833, 0.3608], ["C", "2i", 0.2473, 0.6035, 0.0157], ["C", "2i", 0.2628, 0.9071, 0.9872], ["C", "2i", 0.2657, 0.91, 0.6366], ["C", "2i", 0.3201, 0.6747, 0.6912], ["C", "2i", 0.3651, 0.6705, 0.3734], ["C", "2i", 0.3718, 0.8176, 0.3485], ["C", "2i", 0.3908, 0.7096, 0.0566], ["C", "2i", 0.4007, 0.8604, 0.0443], ["C", "2i", 0.4303, 0.9572, 0.6556], ["C", "2i", 0.4797, 0.7291, 0.7102], ["O", "2i", 0.0066, 0.0255, 0.1662], ["O", "2i", 0.163, 0.2347, 0.1673], ["O", "2i", 0.3337, 0.2536, 0.8702], ["O", "2i", 0.4731, 0.4596, 0.8516], ["N", "2i", 0.2383, 0.8734, 0.3103], ["N", "2i", 0.4614, 0.3376, 0.8842], ["N", "2i", 0.465, 0.1325, 0.3076], ["N", "2i", 0.4795, 0.0988, 0.6357], ["H", "2i", -0.0077, 0.8383, 0.2687], ["H", "2i", -0.0038, 0.5711, 0.9192], ["H", "2i", 0.0363, 0.4178, 0.6841], ["H", "2i", 0.0836, 0.7305, 0.6354], ["H", "2i", 0.1846, 0.9852, 0.6068], ["H", "2i", 0.2128, 0.4708, 0.382], ["H", "2i", 0.2453, 0.4868, 0.0275], ["H", "2i", 0.265, 0.0239, 0.9752], ["H", "2i", 0.2838, 0.5618, 0.7053], ["H", "2i", 0.3864, 0.1492, 0.5962], ["H", "2i", 0.4299, 0.3368, 0.2588], ["H", "2i", 0.4763, 0.6307, 0.4041], ["H", "2i", 0.5153, 0.9384, 0.081], ["Cl", "2i", 0.201, 0.2316, 0.4818]], "relaxed_in": "r²SCAN+rVV10", "starting_structure": "a measured one from the Crystallography Open Database"}, "ground_state": {"method": "r²SCAN+rVV10", "program": "dft", "energy_above_hull_meV_per_atom": 300}, "notes_on_the_results": {"notes": ["The lowest orders that were compared lie within 1 meV per magnetic atom of each other, so in this method the crystal would order only below about 10 K, if at all, unless other pairs of spins couple more strongly.", "The magnetic order is undecided, since the lowest states are too close to rank with confidence. One of them has opposed spins and no net moment, and the values are for another.", "This is the lowest state found from 17 collinear starts. The gap depends on the order: in r²SCAN+rVV10 and on the same k-points, another state, with opposed spins and no net moment, has a gap that is 0.07 eV wider."]}}